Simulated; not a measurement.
{"formula": "MgSiO3", "space_group": "P2_1/c", "property": "point defect", "of": {"defect": "Al on Mg's site", "site": ["Mg", "4e", 0.2489, 0.6536, 0.4652]}, "method": {"name": "r²SCAN supercell at one k-point, searched from several starting structures in PBEsol, corrected for its size, and set against HSE06's band edges, with the energies of the states that are stable or nearly so from a larger supercell of 160 atoms", "program": "VASP 6.6.1, with our DFT code for the band edges and the permittivity, and pydefect 0.10.1 for the correction", "known_error": "Twenty donors' levels were 0.15 eV from measured ones on average, but the seven deeper than 0.1 eV were 0.4 off and the worst 1.4; formation energies were 0.5 eV off for Schottky and Frenkel pairs, nearly all in halides, and a like calculation of neutral oxygen vacancies was 0.8 eV off; those tests had no larger supercell."}, "notes": ["Only the nearest neighbours are listed, so longer bonds may be left out. An element's sites are numbered in the order in which the structure lists them. HSE06 often makes so wide a gap too narrow, by a few tenths of an eV or, in the widest, by over 2 eV, so levels may lie further from one edge or both than is given, and one just inside the true gap may be missed. The edges' error also passes into the formation energies of charged states, and of those with a shallow or localised carrier.", "The remaining notes are on the crystal's structure and ground state.", "The gap in r²SCAN is typically 20 to 30% too narrow, by our tests."], "caution": "Some of these results are doubtful; see the notes after them.", "structure": {"cell": {"a": 9.375, "b": 8.81, "c": 5.166, "beta": 103.28}, "sites": [["Mg", "4e", 0.2441, 0.0127, 0.4573], ["Mg", "4e", 0.2489, 0.6536, 0.4652], ["Si", "4e", 0.0536, 0.1629, 0.825], ["Si", "4e", 0.4567, 0.159, 0.2527], ["O", "4e", 0.1057, 0.193, 0.1543], ["O", "4e", 0.1239, 0.6604, 0.7474], ["O", "4e", 0.1344, 0.0176, 0.7447], ["O", "4e", 0.3665, 0.6604, 0.1797], ["O", "4e", 0.3769, 0.5009, 0.6979], ["O", "4e", 0.3938, 0.2185, 0.5115]], "relaxed_in": "r²SCAN", "starting_structure": "a measured one from the Crystallography Open Database"}, "values": {"host_band_gap_eV": 6.72, "stable_charges": null, "transition_levels": [{"charges": "+1/0", "above_valence_band_eV": null, "below_conduction_band_eV": null}, {"charges": "0/-1", "above_valence_band_eV": null, "below_conduction_band_eV": null}], "formation_energy_with_fermi_level_at_valence_band_top_eV": {"+1": -3.85, "0": null, "-1": 8.13}, "formation_energy_with_fermi_level_in_mid_gap_eV": -0.49, "growth_for_these_energies": {"favours_the_defect": "most", "chemical_potentials_from_elements_at_0_K_eV": {"Al": -1.4, "Mg": -1.64}, "in_equilibrium_with": ["elemental Si", "solid Mg₂Al₄Si₅O₁₈ from the Materials Project"]}, "unpaired_electrons": {"+1": 0, "0": 1, "-1": 0}}, "ground_state": {"method": "r²SCAN", "program": "our DFT code", "energy_above_hull_meV_per_atom": 0, "magnetic_order": "none"}, "notes_on_the_results": {"notes": ["Charges from +1 to −1 were calculated, in a supercell of 80 atoms whose images lie 9.6 Å apart. There, at one mean-value k-point, away from Γ, VASP relaxed 41 defect structures with PBEsol, and then, with r²SCAN, the best at each charge that the defect held. A relaxation stops, often at its first step in the second functional, once it is predicted to gain under 4 meV more in the first or 8 meV in the second, and that gain is counted. One that runs out of steps may have up to 50 meV left. The size correction (after Kumagai and Oba) uses a static permittivity of 6.0 to 7.5 by axis. Each of two sites of Mg had its own search through the charges. The numbers here are for the site Mg2, on which the defect costs least in r²SCAN, to within 0.05 eV, at a charge of 0.", "Aligned by the mean electrostatic potential, HSE06's valence-band top lies 0.88 eV below r²SCAN's, and its conduction-band bottom 0.22 eV above r²SCAN's, whose gap is 5.63 eV with the supercell's settings. Unless it is said below, a deep level stays put while those edges move, so its depth changes by that edge's shift.", "With r²SCAN, VASP also relaxed the states that are stable or nearly so in a larger supercell, of 160 atoms whose images lie 12.3 Å apart, and corrected them likewise. That changed their energies by −0.03 eV at +1, −0.03 eV at 0 with the electron trapped and +0.05 eV at −1. The results include those changes, while the structures, the relaxation that follows a capture and any other state's energy are the first cell's. Counting from the valence-band top, the first cell alone gave (+1/0) at 5.74 eV; (0/−1) unsettled at 6.15 eV. Not all of that is settled.", "The charges' crossing (+1/−1) lies 5.99 eV above the valence-band top.", "At a charge of +1, it has 6 O at 1.89 to 2.05 Å, where Mg had 6 O at 2.01 to 2.17 Å. At a charge of −1, it has 6 O at 1.88 to 2.11 Å, where Mg had 6 O at 2.01 to 2.17 Å. At a charge of 0 the defect has the localised electron. 26% of its orbital is on one O, with 23% on one Si and 28% in all on three more O nearby. The first O's 2 bonds to Si, of 1.68 Å, lengthen by between 0.01 and 0.14 Å, and its bond to Mg, of 2.45 Å, shortens by 0.41 Å. The O moves 0.49 Å relative to those neighbours.", "The following capture's numbers are only for information, and aren't settled, since the energy of one of its two charges isn't. At a charge of 0 the defect can capture a hole from the valence-band top, which frees 5.75 eV. The atoms then move, by 3.0 amu^½ Å in mass-weighted distance, and give 2.97 eV to phonons, so the emission peaks at 2.77 eV. Of that relaxation, 0.39 eV is the correction for the cell's size, mostly for the ions' polarisation beyond it. The motion and its forces are only those within the cell. By the forces that set off that motion, the phonons' mean energy is 73 meV, and so the Huang–Rhys factor is 41. That makes the band 1.10 eV wide at half its height in the cold, and 1.16 eV at 300 K. The two states' parabolas cross 0.65 eV up, which is the classical barrier to capture without light. Any error in HSE06's gap passes into these energies.", "At a charge of −1 the extra electrons spread widely from each of the search's usual starting structures that settled in PBEsol, whose conduction band lies too low. So four distorted starting structures were relaxed again at a k-point where that band lies 0.60 eV higher. The lowest structure that kept those electrons localised was relaxed in r²SCAN at the usual k-point, and kept them there too.", "The levels on the other site are only for information, and are from r²SCAN's energies in the first supercell, counted from HSE06's valence-band top. On Mg1 it costs 0.50 eV more in mid-gap, and has (+1/0) at 5.60 eV; (0/−1) unsettled at 6.47 eV.", "At a charge of 0 the electron is loosely trapped. In our tests such ones came out up to 1.1 eV deeper than in HSE06, so that charge's energy and levels aren't settled.", "These numbers aren't settled, and are only for information. The charges that came out stable are +1, 0 and −1. With the Fermi level at the valence-band top, the formation energy came out at 1.89 eV at a charge of 0. A localised carrier's energy is from an orbital of the distorted cell without it, and moves with its band edge from r²SCAN to HSE06. Counted from the valence-band top, the runs put the level (+1/0) at 5.75 eV and the level (0/−1) at 6.24 eV.", "O₂ is taken as no richer than at 1000 K and 1 bar, and all else is at 0 K. With the Fermi level less than 3.85 eV above the valence-band top its energy is below zero, so it would form until it had pushed the Fermi level back."]}, "run_times": {"this_property": ["Our DFT code, r²SCAN single point (40 atoms, 24 k-points): 24 s on 4 vCPUs (Intel Xeon 6975P-C).", "Our DFT code, HSE06 single point with band energies (40 atoms, 16 k-points, bands at 4 k-points): 3.5 min on 16 vCPUs (AMD EPYC).", "Our DFT code, r²SCAN single point with band energies (40 atoms, 54 k-points, bands at 4 k-points): 43 s on 4 vCPUs (AMD EPYC 7R13).", "Our DFT code, r²SCAN DFPT Γ-point phonons, permittivity and Born charges with their ground state (40 atoms, 24 k-points, further k-points of its own for the field's response): 2.1 min on 16 vCPUs (AMD EPYC).", "pydefect, finite-size charge corrections, 52 runs: 1 to 3 s each on 4 vCPUs (AMD EPYC), summing to 2.2 min.", "Its runs, timed or not, include those on the perfect crystal, and any on an element, but not those behind its hull of competing phases."]}}